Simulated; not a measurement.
{"formula": "Ca6GeO8", "space_group": "Fm-3m", "property": "dielectric response", "method": {"name": "r²SCAN perturbation theory, at 0 K", "program": "dft", "known_error": "In our tests against measurements, in r²SCAN, electronic permittivities of main-group and closed-shell compounds were typically 4% too high (65 crystals), and static ones under 20 were 4% off (85, mostly measured at room temperature)."}, "notes": ["The indices and the reflectance, at normal incidence, hold well below the gap and above the vibrations, and the polarisability is by Clausius and Mossotti's relation.", "Tensors have x along a and y in the plane of a and b, and a Born tensor is that of the atom at its site's listed position, with a row for each direction of the field. An element's sites are numbered in the structure's order.", "The listed frequencies are harmonic, at Γ and transverse, with each degenerate set given once. Stability away from Γ wasn't calculated.", "The remaining notes are on the crystal's structure and ground state.", "The gap in r²SCAN is typically 20 to 30% too narrow, by our tests."], "values": {"static_permittivity": 11.6, "electronic_permittivity": 3.37, "ionic_permittivity": 8.24, "refractive_index": 1.84, "principal_refractive_indices": [1.837, 1.837, 1.837], "birefringence": 0.0, "reflectance_below_the_gap": 0.087, "electronic_polarisability_Å3_per_formula_unit": 21.9, "static_permittivity_tensor": [[11.6, 0, 0], [0, 11.6, 0], [0, 0, 11.6]], "electronic_permittivity_tensor": [[3.37, 0, 0], [0, 3.37, 0], [0, 0, 3.37]], "born_charges_e": [{"site": "Ca", "mean": 2.32, "tensor": [[2.41, 0, 0], [0, 2.28, 0.63], [0, 0.63, 2.28]]}, {"site": "Ge", "mean": 3.68}, {"site": "O1", "mean": -2.28}, {"site": "O2", "mean": -2.18, "tensor": [[-2.28, 0, 0], [0, -2.12, 0], [0, 0, -2.12]]}], "infrared_active_frequencies_cm-1": [191, 274, 310, 358, 395, 468], "permittivity_that_each_adds": [0.19, 2.87, 2.82, 1.67, 0.61, 0.08], "other_optical_frequencies_cm-1": [135, 193, 214, 312, 327, 367, 377, 407, 524, 535], "highest_polar_longitudinal_frequency_cm-1": 597}, "structure": {"cell": {"a": 9.4}, "sites": [["Ca", "24d", 0, 0.25, 0.25], ["Ge", "4a", 0, 0, 0], ["O", "8c", 0.25, 0.25, 0.25], ["O", "24e", 0.2092, 0, 0]], "relaxed_in": "r²SCAN", "starting_structure": "a calculated one from the Alexandria database"}, "ground_state": {"method": "r²SCAN", "program": "dft", "energy_above_hull_meV_per_atom": 71, "magnetic_order": "none"}, "notes_on_the_results": {"notes": ["Of the 8.24 that the ions add to the mean permittivity, 2.87 comes from the vibration at 274 cm⁻¹ (kinetic energy 66% Ca and 32% O), 2.82 from that at 310 cm⁻¹ (78% Ca and 22% O) and 1.67 from that at 358 cm⁻¹ (79% O and 20% Ca). The lowest vibration that adds 0.1 or more is at 191 cm⁻¹ (50% Ge and 42% Ca), and adds 0.19. The polar vibrations' mean frequency, weighted by what each adds and taken over inverse squares, is 302 cm⁻¹.", "The lowest optical vibration's kinetic energy is 98% Ca, and the highest one's 100% O.", "The structure's symmetry forbids piezoelectricity."]}, "run_times": {"this_property": ["r²SCAN DFPT Γ-point phonons, permittivity and Born charges with their ground state (15 atoms, 4×4×4 k-mesh, further k-points of its own for the field's response): 73 s on 4 vCPUs (Intel Xeon 6975P-C)."]}}